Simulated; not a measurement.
{"formula": "Hf3ZrCo2", "space_group": "Fmm2", "property": "magnetic ground state among collinear orders", "method": {"name": "r²SCAN", "program": "dft", "known_error": "On metals of V to Ni other than oxides and halides in our tests, it told rightly whether a magnet has a net moment or is an antiferromagnet in 82 of 96, made strong magnets' net moments 14% too large on average, and gave moments to 13 of 22 that have no magnetic order. Its competing phases and elements may have used any of our builds. Put on one zero, their energies agreed within 0.13 meV per atom in nine of ten, but about one magnetic run in fifty ended in another state."}, "notes": ["The moments are spins alone, and a site's is that within a sphere whose radius is about 0.4 of its atom's shortest bond.", "The values with spin–orbit coupling rest on a further run, with no atom moved and the spins started along c. All the others leave it out.", "r²SCAN puts the magnetic metals Cr, Fe and Co too low in energy beside many of their compounds, so one that has been made can seem unstable, most of all where that element is among its competing phases.", "Plain r²SCAN's moments in the antiferromagnetic metals that we tested were about right where the measured ones are large, but 1 to 2 μB too high where those are about 2 μB or less. Plain r²SCAN also gives moments, small or large, to many metals that have no magnetic order."], "caution": "Some of these results are doubtful; see the notes after them.", "structure": {"cell": {"a": 5.549, "b": 8.88, "c": 8.816}, "sites": [["Hf", "4a", 0, 0, 0], ["Hf", "8c", 0, 0.1761, 0.3245], ["Zr", "4a", 0, 0, 0.6495], ["Co", "8b", 0.25, 0.25, 0.0736]], "relaxed_in": "r²SCAN", "starting_structure": "a calculated one from the Open Quantum Materials Database"}, "values": {"magnetic_order": "antiferromagnetic", "kind_of_order_is_decided_in_this_method": true, "net_moment_μB_per_formula_unit": 0.0, "site_moments_μB": {"Co": [0.77, -0.77]}, "with_spin_orbit": {"sizes_of_spin_moments_μB": {"Co": 0.76}}, "without_it_on_the_same_k_points": {"sizes_of_spin_moments_μB": {"Co": 0.77}}, "list_of_orders": [{"order": "the ground state's order (spins opposed in all of the Co–Co pairs at 2.76 Å, none at 4.40 Å and all at 4.43 Å)", "energy_meV_per_magnetic_atom": -23}, {"order": "spins opposed in all of the Co–Co pairs at 2.76 Å, all at 4.40 Å and none at 4.43 Å", "energy_meV_per_magnetic_atom": -20}, {"order": "spins opposed in all of the Co–Co pairs at 2.76 Å, none at 4.40 Å and half at 4.43 Å", "energy_meV_per_magnetic_atom": -11.4}, {"order": "spins opposed in all of the Co–Co pairs at 2.76 Å, none at 4.40 Å and none at 4.43 Å (0.4 μB on Co)", "energy_meV_per_magnetic_atom": -1.5}, {"order": "parallel spins (0.4 μB on Co)", "energy_meV_per_magnetic_atom": 0}]}, "ground_state": {"method": "r²SCAN", "program": "dft", "energy_above_hull_meV_per_atom": 84}, "notes_on_the_results": {"notes": ["By their coarse meshes of k-points, the list's energies can be several meV off.", "Another structure of this formula, one from Alexandria in space group Pmc2_1, lies 15 meV per atom below the crystal.", "Spins are opposed in all of the Co–Co pairs at 2.77 Å. The spins form alternating (110) layers, 2.4 Å apart.", "This is the lowest state found from ten collinear starts. The list's distances and energies, per Co, are from rougher runs with fewer k-points, on the structure relaxed from parallel spins. With the two compared states relaxed and with the full k-points, this state lies 25 meV per Co below parallel spins. The list leaves out further states, from −0.3 up."]}}